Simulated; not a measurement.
{"formula": "ScMoO4Cl", "space_group": "C2/m", "property": "effective masses", "method": {"name": "r²SCAN without spin–orbit coupling or phonons, as the bare bands' conductivity masses, averaged over each edge's carriers at 300 K", "program": "The DFT code and BoltzTraP2 26.3.1", "known_error": "We have no test on bands as narrow as its holes', whose masses depend strongly on the functional, and whose real carriers often hop as small polarons, while in our tests the electrons' masses of 12 semiconductors were 8% off HSE06's."}, "notes": ["A carrier's mass is the harmonic mean over directions.", "The distance to the next band is the least at one k-point, among the states within 0.1 eV of the edge.", "Coordinates of k are in the reciprocal axes of the conventional cell.", "The remaining notes are on the crystal's structure and ground state.", "In a wide-gap oxide of Ti, V, Nb, Ta, Mo or W, the gap in r²SCAN is typically 0 to 15% below the measured edge of absorption, by our tests."], "values": {"electron_mass_mₑ": 1.6, "electron_masses_by_direction_mₑ": {"along b": 1.0, "at 2° from a": 1.2, "at 2° from the normal to the ab plane": 22}, "electron_density_of_states_mass_mₑ": 2.3, "effective_density_of_conduction_states_at_300_K_per_cm3": 8.9e+19, "conduction_bottom_at": "Γ", "distance_to_the_next_conduction_band_eV": 0.16, "hole_mass_mₑ": 8.6, "hole_masses_by_direction_mₑ": {"along b": 3.6, "at 20° from the normal to the bc plane": 25, "at 20° from c": 30}, "hole_density_of_states_mass_mₑ": 11, "effective_density_of_valence_states_at_300_K_per_cm3": 9.3e+20, "valence_top_at": "near k = (0.42, 0, −0.42)", "distance_to_the_next_valence_band_eV": 0.0}, "structure": {"cell": {"a": 9.37, "b": 6.986, "c": 9.348, "beta": 120.01}, "sites": [["Sc", "4i", 0.1805, 0, 0.2179], ["Mo", "4i", 0.3696, 0, 0.6764], ["O", "4i", 0.2276, 0, 0.462], ["O", "4i", 0.4286, 0, 0.2938], ["O", "8j", 0.1627, 0.2949, 0.2343], ["Cl", "4i", 0.1314, 0, 0.9268]], "relaxed_in": "r²SCAN", "starting_structure": "a calculated one from the Alexandria database"}, "ground_state": {"method": "r²SCAN", "program": "dft", "energy_above_hull_meV_per_atom": 0, "magnetic_order": "none"}, "run_times": {"this_property": ["r²SCAN single point with band energies, 5 runs (14 atoms, 45 k-points): from 7 s (bands at 171 k-points) to 16 s (bands at 320 k-points) on 16 vCPUs, summing to 63 s.", "r²SCAN single point with band energies (14 atoms, 45 k-points, bands at 1 k-point): 8 s on 4 vCPUs (Intel Xeon).", "BoltzTraP2, band interpolation and Boltzmann transport (14 atoms, 6 bands, 506 irreducible k-points): 11 s on 4 vCPUs (Intel Xeon).", "Together these used 18 vCPU-minutes."]}}